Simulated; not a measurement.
{"formula": "La2RhIrGa", "space_group": "P4/nmm", "property": "optical response and colour of a metal", "method": {"name": "r²SCAN", "program": "dft", "known_error": "In our tests on 21 metals, its reflectance near 633 nm missed the measured one by 4 percentage points in the median, but by 19 to 28 in copper, TiN and AuAl₂, and in an earlier test by 38 in VN."}, "notes": ["The spectrum is that of independent particles, without local fields or spin–orbit coupling. The free electrons' damping isn't calculated, but taken as 0.1 eV. The transitions between bands are smeared by 0.1 eV, and their lifetimes, which would smooth peaks and dips, are left out.", "A reflectance is a flat surface's at normal incidence, and the colour is that of its mirror reflection in daylight. They and ε are means over polarisations. The film is free-standing and has that mean ε, and the sunlight is AM1.5G. The sphere is far smaller than the wavelength, and a value for a range is a mean over photon energy.", "r²SCAN misplaces the f levels of La, so the transitions from or to them are unreliable.", "The lowest plasmon is taken as the first energy at which ε₁ rises through zero with an ε₂ under 2, or under 5 if that zero is sharp. The strongest peak of energy loss can lie far higher. Over 8 eV ε₁ often grazes zero, so the plasmon can be many eV wide, and another zero could have counted. Its energy hasn't been tested against measurement."], "values": {"unscreened_plasma_energy_of_free_electrons_eV": 2.7, "least_unscreened_plasma_energy_over_polarisations_eV": 1.78, "polarisation_of_plasmon_and_onset": "across c", "lowest_plasmon_eV": 11.1, "interband_onset_eV": null, "reflectance_percent": {"450 nm": 53, "550 nm": 53, "633 nm": 57, "650 nm": 57}, "permittivity_at_633_nm": {"ε1": 0.72, "ε2": 24}, "interband_ε2": {"0.5 eV": 32, "0.75 eV": 32, "1 eV": 21, "1.25 eV": 28, "1.5 eV": 31, "2 eV": 23, "3 eV": 14, "5 eV": 6.9}, "colour_CIELAB": {"L*": 78, "a*": 1, "b*": 1, "C*": 2}, "sunlight_absorbed_by_an_opaque_piece_percent": 46, "daylight_through_a_10_nm_film_percent": 23, "width_of_hyperbolic_range_eV": 0.0, "absorption_of_a_small_sphere_in_water_um2_per_um3": {"400 to 700 nm": 14, "700 to 1350 nm": 4.1}, "mean_interband_ε2_from_800_to_2500_nm": 28}, "structure": {"origin_choice": 2, "cell": {"a": 4.278, "c": 13.254}, "sites": [["La", "2c", 0.25, 0.25, 0.179], ["La", "2c", 0.25, 0.25, 0.6035], ["Rh", "2a", 0.75, 0.25, 0], ["Ir", "2c", 0.25, 0.25, 0.3817], ["Ga", "2c", 0.25, 0.25, 0.9029]], "relaxed_in": "r²SCAN", "starting_structure": "a calculated one from the Alexandria database"}, "ground_state": {"method": "r²SCAN", "program": "dft", "energy_above_hull_meV_per_atom": 42, "magnetic_order": "none"}, "notes_on_the_results": {"notes": ["The free electrons' plasma energy is 2.70 eV (3.1 across c and 1.8 along c). The plasmon is given for light polarised across c, where the crystal conducts best. That polarisation's ε₁ first rises through zero at 0.50 eV, but with an ε₂ of 35 that is too damped to count as a plasmon. The lowest zero that is sharp, or has little loss, is the plasmon at 11.10 eV.", "Up to 8 eV, the mean ε₂ of the transitions between bands has a local peak of 31 at 1.4 eV. For light polarised across c, the ε₂ of the transitions between bands is already over 1 at 0.3 eV, the lowest energy that is looked at, so no onset is given. A clear window, in which it stays under 1 just above the plasmon, is looked for only where the plasmon lies under 5 eV.", "At 633 nm, by axis, ε is −4.1 + 26i across c and 10 + 19i along c. Depending on the polarisation, it reflects 61% across c and 48% along c, a contrast of 13 points.", "The absorption of a small sphere of it in water has no strong, clear peak between 0.5 and 5 eV, but rises to 75 μm² per μm³ by 5 eV. The sphere's plasmon needs ε₁ near −3.5 and a small ε₂.", "From 1.81 eV to 2.91 eV, ε₁ is negative for one polarisation and positive for another, and that is the widest of several such stretches. But to count as hyperbolic it has to be larger in size than ε₂ in both, and no such range is 0.05 eV wide. Within that stretch it comes nearest at 2.68 eV, where ε is −4.3 + 14i across c and 12 + 20i along c."]}, "run_times": {"this_property": ["r²SCAN single point with independent-particle optics (10 atoms, 256 k-points, 128-point k-mesh for the optics, 206 bands, k·p interpolation between the k-points): 1.8 min on 4 vCPUs (AMD EPYC)."]}}